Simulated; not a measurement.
{"formula": "Pb2MnV2O8(OH)", "space_group": "P2_1/m", "property": "band gap and magnetic moments under pressure", "method": {"name": "r²SCAN+U (U = 1.7 eV on Mn and 1 eV on V), from cells of slightly less and more volume with the shape and atoms relaxed, at 0 K", "program": "dft", "known_error": "In our tests of r²SCAN on nine mostly stiff crystals without moments, the gap's dE/d ln V was on average 1.0 eV from the measured one and its dE/dP 7 meV per GPa, though a soft crystal's error per GPa can be many times that, and those tests say nothing of a magnet's slopes."}, "notes": ["The slopes leave out spin–orbit coupling, which can change them.", "The remaining notes are on the crystal's structure and ground state.", "In our tests on oxides, the gap in r²SCAN with a U missed measured ones by 0.5 eV on average, and was about as often too wide as too narrow.", "r²SCAN+U can choose the wrong magnetic order, or give one to a crystal that really has none."], "caution": "Some of these results are doubtful; see the notes after them.", "values": {"gap_slope_with_pressure_meV_per_GPa": null, "gap_slope_with_log_volume_eV": null, "least_direct_gap_slope_with_log_volume_eV": null, "log_moment_slope_with_log_volume": 0.09, "hydrostatic_bulk_modulus_GPa": 68.7}, "structure": {"cell": {"a": 7.692, "b": 6.221, "c": 8.684, "beta": 110.64}, "sites": [["Pb", "2e", 0.2791, 0.25, 0.7498], ["Pb", "2e", 0.6646, 0.25, 0.577], ["Mn", "2a", 0, 0, 0], ["V", "2e", 0.0357, 0.25, 0.3356], ["V", "2e", 0.4488, 0.25, 0.1736], ["O", "2e", 0.2123, 0.25, 0.0661], ["O", "2e", 0.263, 0.25, 0.4536], ["O", "2e", 0.5523, 0.25, 0.0321], ["O", "2e", 0.8348, 0.25, 0.9248], ["O", "2e", 0.916, 0.25, 0.4622], ["O", "4f", 0.0187, 0.5178, 0.7872], ["O", "4f", 0.4835, 0.5289, 0.6984], ["H", "2e", 0.7349, 0.25, 0.9731]], "relaxed_in": "r²SCAN+U (U = 1.7 eV on Mn and 1 eV on V)", "starting_structure": "a measured one from the Crystallography Open Database"}, "ground_state": {"method": "r²SCAN+U", "program": "dft", "energy_above_hull_meV_per_atom": 0, "band_gap_eV": 1.16, "band_gap_with_spin_orbit_eV": 1.16, "magnetic_order": "ferromagnetic", "kind_of_order_is_decided_in_this_method": false}, "notes_on_the_results": {"notes": ["With 2% less and more volume (steps of 0.02 in ln V), and the shape and atoms relaxed, in the same magnetic order, the pressure changes by +1.54 and −1.21 GPa, which is a bulk modulus of 68.7 GPa. Each 1% of volume changes a by 0.44%, b by 0.32% and c by 0.16%, and the angles too.", "The r²SCAN+U gap changes by −25 meV when squeezed and by +39 meV when stretched. Those make no single slope. The squeezed side alone gives a dE/d ln V of 1.26 eV and the stretched side 1.97, and neither counts as a result.", "The least direct gap changes by −22 meV when squeezed and by +36 meV when stretched. Those make no single slope. The squeezed side alone gives a dE/d ln V of 1.10 eV and the stretched side 1.81, and neither counts as a result.", "The integral of the spin density's size, which is 0.29 μB per atom, changes by −0.20% when squeezed and by +0.18% when stretched, so d ln m/d ln V is 0.09. The net moment doesn't change.", "The remaining notes are on the crystal's structure and ground state.", "The magnetic order is undecided, since the lowest states are too close to rank with confidence."]}, "run_times": {"this_property": ["r²SCAN+U relaxation in a fixed cell, 9 runs (30 atoms, 100 k-points, spin-polarised): from 63 s (5 steps) to 2.5 min (9 steps) on 16 vCPUs (AMD EPYC), summing to 14 min.", "r²SCAN+U single point with band energies, 3 runs (30 atoms, 100 k-points, spin-polarised): from 30 s to 44 s (both of those: bands at 38 k-points) on 16 vCPUs (AMD EPYC), summing to 1.8 min.", "Together these used 4.2 vCPU-hours."]}}